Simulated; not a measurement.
{"formula": "CrB4", "space_group": "Immm", "property": "surface energy and work function", "of": {"face": "(0 1 1)", "terminations": ["B, with Cr at 0.52 Å beneath it as cut", "B, with B at 0.27 Å beneath it as cut"]}, "method": {"name": "r²SCAN on a slab", "program": "dft", "known_error": "In our r²SCAN tests, work functions were 0.2 eV too low on average and up to 0.7 (37 faces of 16 crystals), and five elements' mean surface energies within 21% of measurement; compounds' are untested."}, "notes": ["The slab has no spin, so any moment that Cr would take up at the face is left out.", "The surface stress is rough: in our test on one face of a metal, it went from 0.8 to 1.9 N/m with the mesh and the thickness.", "The cut breaks 29.1 Cr–B (2.09 to 2.20 Å) and 19.4 B–B (1.72 to 1.86 Å) bonds per nm², for the two new faces together.", "The slab's two sides differ, so its energy and stress are their means, and any pair of numbers is in the order of the terminations.", "The slab is bare and stoichiometric. A learned potential (PET-OMat) chose its cut and starting positions, from which r²SCAN relaxed it, with its middle held. A reconstruction may have been missed, and no other thickness was tried.", "The remaining notes are on the crystal's structure and ground state.", "A real form can lie above another if it is made at high pressure or temperature. DFT can also misrank two forms, as r²SCAN puts rutile above anatase, and hcp Co above bcc.", "r²SCAN puts the magnetic metals Cr, Fe and Co too low in energy beside many of their compounds, so one that has been made can seem unstable, most of all where that element is among its competing phases."], "caution": "The crystal's structure or ground state is in some doubt; see the notes after the results.", "values": {"mean_surface_energy_J_per_m2": 3.32, "work_function_eV": [4.73, 5.47], "mean_tensile_surface_stress_averaged_over_directions_N_per_m": 1.6, "outer_atoms_move_out_from_slab_middle_A": [{"B": -0.24}, {"B": -0.08}]}, "structure": {"cell": {"a": 2.85, "b": 4.731, "c": 5.46}, "sites": [["Cr", "2a", 0, 0, 0], ["B", "8l", 0, 0.1961, 0.3422]], "relaxed_in": "r²SCAN", "starting_structure": "a calculated one from the Materials Project", "slab": {"atoms": 20, "thickness_A": 14.3, "surface_cell": {"a": 2.85, "b": 3.88, "gamma": 68.5}}}, "ground_state": {"method": "r²SCAN", "program": "dft", "energy_above_hull_meV_per_atom": 9, "magnetic_order": "none"}, "notes_on_the_results": {"notes": ["The remaining notes are on the crystal's structure and ground state.", "The crystal lies 9 meV per atom above another structure of this formula, one from the Materials Project in space group Pnnm."]}, "run_times": {"this_property": ["The learned potential PET-OMat, first guess at the structure, which DFT may not use (5 atoms): 14 s on 4 vCPUs (AMD EPYC).", "The learned potential PET-OMat, screening and relaxations of candidate slabs, 3 runs (at most 112 atoms): from 49 s (1 face) to 3.9 min (12 faces) on 16 vCPUs (AMD EPYC), summing to 5.7 min.", "r²SCAN relaxation in a fixed cell, 3 runs (cell with vacuum): from 18 s (30 atoms, 100 k-points, 5 steps) to 20 s (20 atoms, 169 k-points, 6 steps) on 16 vCPUs (AMD EPYC), summing to 57 s.", "r²SCAN single point, 4 runs: from 6 s (5 atoms, 19×19×19 k-mesh) to 23 s (30 atoms, 228 k-points, cell with vacuum) on 16 vCPUs (AMD EPYC), summing to 67 s.", "r²SCAN single point, 2 runs (5 atoms): 19 s (5,292 k-points) and 22 s (5,472 k-points) on 4 vCPUs (AMD EPYC).", "Together these used 2.1 vCPU-hours.", "These runs were for 3 cuts of its faces together."]}}